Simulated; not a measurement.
{"formula": "RbKV2Br8", "space_group": "R-3", "property": "effective masses", "method": {"name": "r²SCAN+U+rVV10 without spin–orbit coupling or phonons, as the bare bands' conductivity masses, averaged over each edge's carriers at 300 K", "program": "The DFT code and BoltzTraP2 26.3.1"}, "notes": ["A carrier's mass is the harmonic mean over directions.", "The distance to the next band is the least at one k-point, among the states within 0.1 eV of the edge.", "A density-of-states mass is that of one band with both spins which would hold as many carriers.", "The moments are held in their order, which a real crystal may have lost at 300 K. Another order, even of nearly the same energy, can halve or double a heavy mass.", "These masses can depend strongly on the U, and with the same U two codes differed by a quarter in one of our tests. Real carriers in such a crystal may hop as small polarons, which are left out.", "Coordinates of k are in the reciprocal axes of the conventional cell.", "The remaining notes are on the crystal's structure and ground state.", "In our tests on five chlorides and bromides, the gap in r²SCAN with a U was up to 1.5 eV too narrow.", "r²SCAN+U+rVV10 can choose the wrong magnetic order, or give one to a crystal that really has none."], "caution": "Some of these results are doubtful; see the notes after them.", "values": {"electron_mass_mₑ": 14, "electron_masses_by_direction_mₑ": {"in the ab plane": 13, "along c": 15}, "electron_density_of_states_mass_mₑ": 10, "effective_density_of_conduction_states_at_300_K_per_cm3": 8.1e+20, "conduction_bottom_at": "zone-boundary point k = (0, 0, 1.5)", "distance_to_the_next_conduction_band_of_its_spin_eV": 0.0, "distance_to_the_conduction_bottom_of_the_other_spin_eV": 0.95, "hole_mass_mₑ": 9.9, "hole_masses_by_direction_mₑ": {"in the ab plane": 13, "along c": 6.5}, "hole_density_of_states_mass_mₑ": 9.0, "effective_density_of_valence_states_at_300_K_per_cm3": 6.8e+20, "valence_top_at": "zone-boundary point k = (0, 0.5, 1)", "distance_to_the_next_valence_band_of_its_spin_eV": 0.0, "distance_to_the_valence_top_of_the_other_spin_eV": 1.13}, "structure": {"cell": {"a": 7.073, "c": 28.857}, "sites": [["Rb", "3a", 0, 0, 0], ["K", "3b", 0, 0, 0.5], ["V", "6c", 0, 0, 0.2567], ["Br", "6c", 0, 0, 0.3388], ["Br", "18f", 0.0104, 0.3897, 0.5635]], "relaxed_in": "r²SCAN+U+rVV10 (U = 1 eV on V)", "starting_structure": "a calculated one from the Alexandria database"}, "ground_state": {"method": "r²SCAN+U+rVV10", "program": "dft", "energy_above_hull_meV_per_atom": 81, "magnetic_order": "ferromagnetic", "kind_of_order_is_decided_in_this_method": false}, "notes_on_the_results": {"notes": ["The remaining notes are on the crystal's structure and ground state.", "The magnetic order is undecided, since the lowest states are too close to rank with confidence.", "The gap depends on the order: in r²SCAN+U+rVV10 and on the same k-points, another state, with opposed spins and no net moment, has a gap that is 0.13 eV wider."], "on_the_method": {"known_error": "We have no test on magnets or on bands as narrow as its electrons' and holes', whose masses depend strongly on the functional and the U, and whose real carriers often hop as small polarons."}}, "run_times": {"this_property": ["r²SCAN+U+rVV10 single point with band energies, 5 runs (12 atoms, 108 k-points, spin-polarised): from 15 s (bands at 14 k-points) to 56 s (bands at 259 k-points) on 16 vCPUs (Intel Xeon), summing to 3.1 min.", "BoltzTraP2, band interpolation and Boltzmann transport (12 atoms, 10 bands, 280 irreducible k-points): 5 s on 4 vCPUs (Intel Xeon).", "Together these used 50 vCPU-minutes."]}}